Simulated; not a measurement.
{"formula": "BaMgS2", "space_group": "Pmmn", "property": "Seebeck coefficient against doping and temperature", "of": {"carriers": "electrons"}, "method": {"name": "Boltzmann equation at a constant relaxation time, on HSE06's bands with spin–orbit coupling, as our own script fitted them to its levels and r²SCAN's", "program": "The DFT code and BoltzTraP2 26.3.1", "known_error": "In our only tests with gaps over 1 eV in r²SCAN, on three oxides and TiCoSb, whose gaps reach 2.2 eV, it fell short of all 14 measured coefficients, typically by a third. Our checks add no k-points between the lines that a note describes, so a value can occasionally be off by several times what they show, above all where many bands cross near an edge, as in a supercell."}, "notes": ["Each mass is that of one parabolic band with as many electrons and the same conductivity or Seebeck coefficient.", "The values without an axis are for grains of all orientations side by side.", "While one sign of carrier conducts, the coefficient depends on how the relaxation time changes with energy, and not on its length. The second set of values has scattering in proportion to the density of states, which in doped crystals missed measurements by more, nearly always falling short, and sometimes had the wrong sign.", "Doping only moves the Fermi level in the static crystal's bands, which is crude at 10²¹ per cm³. Phonon drag and polarons are left out, and whether the crystal can be so doped or so heated isn't calculated.", "The remaining notes are on the crystal's structure and ground state.", "The gap in r²SCAN+rVV10 is typically 20 to 30% too narrow, by our tests."], "caution": "Some of these results are doubtful; see the notes after them.", "structure": {"origin_choice": 2, "cell": {"a": 4.22, "b": 5.037, "c": 9.474}, "sites": [["Ba", "2a", 0.25, 0.25, 0.1738], ["Mg", "2a", 0.25, 0.25, 0.5869], ["S", "2a", 0.25, 0.25, 0.8474], ["S", "2b", 0.25, 0.75, 0.5609]], "relaxed_in": "r²SCAN+rVV10", "starting_structure": "a calculated one from the Open Quantum Materials Database"}, "values": {"net_doping_per_cm3": [1e+18, 1e+19, 1e+20, 1e+21], "seebeck_coefficient_microvolt_per_K": {"300 K": [-408, -216, -69, null], "600 K": [-496, -300, -125, null], "900 K": [-550, -353, -170, null]}, "seebeck_coefficient_with_scattering_by_density_of_states_microvolt_per_K": {"300 K": [-365, -177, -46, null], "600 K": [-452, -257, -91, null], "900 K": [-501, -305, -124, null]}, "seebeck_coefficient_by_axis_microvolt_per_K": {"a": {"300 K": [-407, -216, -69, null], "600 K": [-496, -300, -125, null], "900 K": [-550, -353, -169, null]}, "b": {"300 K": [-407, -216, -69, null], "600 K": [-496, -300, -124, null], "900 K": [-549, -352, -168, null]}, "c": {"300 K": [-410, -218, -71, null], "600 K": [-499, -303, -127, null], "900 K": [-554, -357, -173, null]}}, "conductivity_over_relaxation_time_1e18_per_ohm_m_s": {"300 K": [0.059, 0.59, 5.8, null], "600 K": [0.058, 0.58, 5.7, null], "900 K": [0.057, 0.57, 5.6, null]}, "conductivity_over_relaxation_time_by_axis_1e18_per_ohm_m_s": {"a": {"300 K": [0.087, 0.87, 8.5, null], "600 K": [0.086, 0.86, 8.4, null], "900 K": [0.084, 0.84, 8.2, null]}, "b": {"300 K": [0.057, 0.57, 5.5, null], "600 K": [0.056, 0.56, 5.5, null], "900 K": [0.055, 0.55, 5.4, null]}, "c": {"300 K": [0.033, 0.33, 3.3, null], "600 K": [0.033, 0.33, 3.3, null], "900 K": [0.033, 0.33, 3.3, null]}}, "fermi_level_above_the_conduction_band_bottom_eV": {"300 K": [-0.06, 0.01, 0.15, null], "600 K": [-0.17, -0.04, 0.13, null], "900 K": [-0.3, -0.12, 0.11, null]}, "conductivity_mass_in_electron_masses": {"300 K": [0.48, 0.48, 0.49, null], "600 K": [0.48, 0.49, 0.49, null], "900 K": [0.49, 0.49, 0.5, null]}, "seebeck_mass_in_electron_masses": {"300 K": [0.51, 0.51, 0.51, null], "600 K": [0.51, 0.51, 0.51, null], "900 K": [0.52, 0.52, 0.53, null]}, "highest_power_factor_over_relaxation_time_1e10_W_per_m_K2_s": {"300 K": 3.2, "600 K": 9.7, "900 K": 23}, "doping_at_that_power_factor_per_cm3": {"300 K": 3e+19, "600 K": 7e+20, "900 K": 7e+20}, "seebeck_coefficient_at_that_power_factor_microvolt_per_K": {"300 K": -135, "600 K": -53, "900 K": -79}, "with_a_coefficient_of_at_least_100_microvolt_per_K": {"highest_power_factor_over_relaxation_time_1e10_W_per_m_K2_s": {"600 K": 9.0, "900 K": 17}, "doping_at_that_power_factor_per_cm3": {"600 K": 9e+19, "900 K": 3e+20}, "seebeck_coefficient_at_that_power_factor_microvolt_per_K": {"600 K": -130, "900 K": -101}}, "gap_of_these_bands_eV": 3.22}, "ground_state": {"method": "r²SCAN+rVV10", "program": "dft", "energy_above_hull_meV_per_atom": 18, "magnetic_order": "none"}, "notes_on_the_results": {"notes": ["The bands are r²SCAN's, corrected by a fit to HSE06's own levels at 60 k-points. Near the edges the fit misses a point that is left out of it by about 2 meV, on average.", "The bands have a gap of 3.22 eV, against a gap of 2.68 eV in r²SCAN with spin–orbit coupling.", "Within 0.3 eV of their bottom, the conduction bands have minima at Γ (one valley).", "The sums count the calculated bands' states within 1.2 eV of the band edges, with BoltzTraP2's limit on the Fermi function's argument (fd._FD_XMAX) set to 60. For the second set, our script finds the mean squared velocity at each energy in bins of 0.005 meV, on up to eight randomly shifted k-meshes.", "BoltzTraP2 interpolated the bands from 505 k-points that symmetry leaves distinct, and misses further points near the edges by about 1 meV. The crystal's lattice planes lie up to 9.5 Å apart, so each k-point near a band edge was put on a line of 12 across the zone, at right angles to those planes. As a check, the sums were repeated with lines of half as many, and with a Fourier series that is smoother from one line to the next, each time with other random shifts. That changes the given tables of Seebeck coefficients and conductivities by 3% or less, with a coefficient's size taken as at least 86 μV/K and at most 500.", "A null Seebeck coefficient at one doping is where the Fermi level would lie over 0.5 eV beyond the gap, which wasn't calculated.", "The highest power factor is sought among the dopings of 10¹⁷ to 10²¹ per cm³ that give the coefficient the carriers' own sign, and leave the Fermi level within 0.5 eV of the gap. At 600 and 900 K it is still rising at one of those limits. At 600 and 900 K its coefficient is under 100 μV/K in size, so the carriers' own conduction of heat would leave a poor thermoelectric."]}, "run_times": {"this_property": ["r²SCAN single point, 2 runs (8 atoms): 5 s (48 k-points) and 9 s (210 k-points) on 4 vCPUs (AMD EPYC).", "r²SCAN single point with band energies, 2 runs (8 atoms, 48 k-points): 6 s (bands at 4 k-points) and 9 s (bands at 86 k-points) on 4 vCPUs (AMD EPYC).", "r²SCAN+SOC single point with band energies, 4 runs (8 atoms, 48 k-points): from 7 s (bands at 12 k-points) to 19 s (bands at 48 k-points) on 16 vCPUs, summing to 47 s.", "r²SCAN+SOC single point with band energies (8 atoms, 48 k-points, bands at 6 k-points): 11 s on 4 vCPUs (AMD EPYC).", "Gaussian-process model of a hybrid's correction to the bands, 3 runs: 1 to 2 s each on 4 vCPUs (Intel Xeon), summing to 5 s.", "HSE06+SOC single point with band energies, 2 runs (8 atoms, 24 k-points, light settings): 44 s (bands at 20 k-points) and 55 s (bands at 28 k-points) on 16 vCPUs (AMD EPYC).", "r²SCAN+SOC single point with band energies, 2 runs (8 atoms, 48 k-points): 35 s (bands at 159 k-points) and 38 s (bands at 158 k-points) on 16 vCPUs (Intel Xeon).", "BoltzTraP2, band interpolation and Boltzmann transport, 3 runs (8 atoms, 10 bands): from 17 s (505 irreducible k-points) to 19 s (308 irreducible k-points) on 4 vCPUs (AMD EPYC), summing to 54 s.", "BoltzTraP2, band interpolation and search for valleys (8 atoms, 10 bands, 194 irreducible k-points): 4 s on 4 vCPUs (AMD EPYC).", "Together these used 65 vCPU-minutes."]}}